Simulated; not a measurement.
{"title": "A matched pair for the selective deposition of Mo: MoO₂(acac)₂, with AcOH as the inhibitor, on Mo(110) and on Al₂O₃", "precursor": "MoO₂(acac)₂ [bis(acetylacetonato)dioxomolybdenum]", "inhibitor": "AcOH [acetic acid]", "co-reactant": "H₂ [hydrogen]", "series": ["Selective deposition: MoO₂(acac)₂ [bis(acetylacetonato)dioxomolybdenum], after each inhibitor, on two surfaces. The first is bare Mo(110), and the second is amorphous Al₂O₃ with 7.2 OH per nm²"], "method": "Plane-wave PAW DFT, on periodic slabs. Learned potentials quenched any glass and proposed the poses and paths, and r²SCAN+rVV10 refined the lowest, so it gives the structures, bond lengths and charges. The other functionals' energies are single points on those structures, with hybrids only where the slab has a gap. A lower pose or path may exist, and only a few sorts of first reaction were searched. On a layer those were up to three sorts at what is left of the surface, and one attack on the inhibitor.", "known_errors": "Such calculations failed our test of whether they predict a measured selectivity. A kinetic rule, which we fixed beforehand, turned their energies into a call of growth on one surface, on the other, or with no selectivity. It was right for 22 of 50 published cases (44%), where always saying “no selectivity” is right for 25. Of the 25 selective cases it got 6 and had 3 backwards, and it called 9 of the other 25 selective. Where all the functionals agreed it was right for 19 of 38. On 24 further cases it got 11, as does that same guess. This tests the slabs, the energies and that rule together, and says nothing of any one energy's accuracy. The simpler comparisons of rates that are given here weren't tested themselves, and neither they nor the methods' agreement should be read as a forecast of whether or where a film grows. Each surface is one small, ideal patch, which is taken to stay as it is. A rate is that of the most reactive site that was found, however scarce, so a face with few such sites can seem as reactive as one with many. Steps, grain boundaries, dirt, later reactions, the precursor's decomposition in the gas and the growth of nuclei are left out, so a ratio of first steps' rates isn't a film's selectivity. This method's transition states missed our check against measurements: r²SCAN+rVV10 put 18 of 19, mostly of small molecules on silicon and metals, lower against the gas than experiments do, and was off by 0.38 eV on average (76% of their mean size, or 3.7 decades in a rate at 250 °C), and rev-vdW-DF2 by 0.30 eV (59%). A second check judged r²SCAN+rVV10's mean errors by pass marks that we fixed beforehand. Its measurements are mostly of small molecules, and its desorptions mostly of weakly bound ones, near 200 K. The 55 free-energy barriers to desorption from metals were 22% off, mostly too high, which passes, but is no better than guessing one value for all (rev-vdW-DF2 was 30% off, mostly too low, and misses). Without Au and Ag r²SCAN+rVV10's error is 32%, which would miss. The 31 on bare oxides and graphite were 18% off, which passes (rev-vdW-DF2 was 29% off, and misses). The 20 prefactors of desorption were 1.5 decades off, mostly too high, which only just passes, but is no better than guessing one value for all. The 16 free-energy barriers to a first reaction on metals were 26% off, mostly too low, which misses (rev-vdW-DF2 was 26% off, mostly too low, and misses). The 14 free-energy barriers to a layer's decomposition on metals were 51% off, mostly too high, which misses, and is no better than guessing one value for all (rev-vdW-DF2 was 50% off, and misses). The worst was four times too high, in a perfect layer that left its fragments no free site, and 3 more layers gave no value. The 10 chances that a precursor reacts at a collision were 4.2 decades off, too high in 8, which misses, and is no better than guessing one value for all (rev-vdW-DF2 was 4.0 decades off, too high in 8, and misses). About half of those references are our estimates from the dose that saturates a face, whereas the calculation is for its best site. The 12 chances that H₂ or CH₄ reacts at a collision with a metal were 1.6 decades off, too high in 12, which passes (rev-vdW-DF2 was 1.0 decades off, too high in 10, and passes). The 43 full layers' densities were 27% off, which misses. On metals the outcome was right for 42 of 43 molecules that react on heating, and 18 of 27 that leave whole, which misses. Another 5 of its slowest cases hadn't ended. No rate was checked for a precursor of Mo, Ru or Hf, on a native oxide, or for any precursor on a layer. The Al₂O₃ slab isn't in its lowest form. The values here count from the slab as it was prepared, unless they say otherwise.", "definitions": "Energies are electronic ones, in eV, with no zero-point term. A binding energy, a top and a reaction energy count from the surface and the molecule apart, and are negative where they lie lower. A reaction's top is its highest saddle, or what stands in for one, and its products may lie higher still. Its barrier is that top above the whole molecule's bound state, as it's given. No barrier was searched between that state and the gas or a path's start, so the desorption barrier is taken as the binding's size. A reaction's values are those of the site where its path was followed, and its product may lie lower at another. A table of the fastest reaction's rates takes each method's own fastest at each temperature. But on a layer each reaction's way in from the gas was followed too, and gives the top where it's the harder step. A layer's loss counts from the intact layer, with any co-reactant apart. It's that of one of the better-held molecules, so a weaker one may go sooner, and the last ones later. A method that has no value for it is given r²SCAN+rVV10's in the fates. Those and the uptakes are a freshly dosed layer's, before any co-reactant. A star marks what is bound to the surface, and ·H a molecule or ligand that has taken up a hydrogen.", "rates": {"about": "Rates are by transition-state theory, from each named method's energies on r²SCAN+rVV10's structures, with a value for each temperature. The spread is the range of the methods' logarithms. rev-vdW-DF2 and optB88-vdW are close kin, so their agreement shows little. Gases are ideal, with their translation, rigid rotation, symmetry number and spin. Calculated vibrations are r²SCAN+rVV10's harmonic ones, of the whole molecule and of the surface's light atoms that it engages. A small imaginary one counts as real, and any under 50 cm⁻¹ is raised to that. Estimated vibrations come from a rule of ours, which turns a gas's rigid motions into soft vibrations and is fitted to calculated ones, so their prefactors are only typical ones. On 919 calculated states, most of them outside that fit, it misses the free energy's thermal part by 12% on average (about 13-fold in a rate at 280 °C), and by far more with bulky ligands, so it's shifted to match a like calculated state where there is one. For a bulky precursor that is bonded or reacting on an insulator's layer, that shift instead comes from fits of ours to how tightly its structure is held, made on about 4,000 calculated states. With each face left out in turn, they miss those states' thermal part by 5% on average (about threefold in a rate at 250 °C). They're less sure in the most crowded states, and at a top that is no saddle. On a conductor's layer the same fits are used, and are less sure, since they were made on insulators. They're corrected there by half of their mean miss on the clean face, for that precursor or else for others. Every site is taken to cover 0.2 nm², to match the calculated one, to ignore its neighbours and to trap each molecule that strikes it while it's empty. Desorption follows from that by detailed balance. “At once” marks a constant over kT/h, about 10¹³ s⁻¹, where this theory fails and no spread is given. A reaction's rate is how fast an unreacted site is converted for good, if that were its only reaction. A product can fall back until its by-product leaves, or until a further step uses it up, which is assumed to take a second. Only the time that a site spends unreacted is counted, so a rate can exceed that step's. A layer's group that leaves as a molecule counts as lost only once it's in the gas. An H atom that splits off an arriving molecule on a metal is assumed not to return. The rate includes the wait for a molecule, so it can't exceed the collisions, and methods that all reach that limit may still differ on the barrier. Tunnelling, other conformers and a weakly bound molecule's free gliding are left out, so the spread isn't the whole error. These are single steps on an ideal face, and not rates of growth.", "celsius": [150, 250, 350], "pressures_Pa": {"precursor": 10, "inhibitor": 100, "co-reactant": 100}}, "surfaces": {"Mo(110)": {"is": "bare Mo(110)", "work_function_eV": {"r²SCAN+rVV10": 4.75}}, "Al₂O₃": {"is": "amorphous Al₂O₃ with 7.2 OH per nm²", "note": "This is one patch of 1.1 nm² of one glass, whose sites differ from each other and from other patches'.", "slab's_band_edges_from_the_vacuum_eV": {"r²SCAN+rVV10": {"highest_filled": -6.72, "lowest_empty": -2.13}, "HSE06-D3(BJ)": {"highest_filled": -7.6, "lowest_empty": -1.92}}}}, "precursor_on_the_clean_surfaces": {"Mo(110)": {"cell": "1.54 nm², 88 atoms before the gas, 3×3 k-points and 540 eV", "doubts": ["Some of these results are doubtful; see the notes after them."], "whole_molecule": {"held_by": "3 bonds between its Mo and the face's Mo, 7 bonds between its O and the face's Mo and 4 bonds between its C and the face's Mo", "shortest_distances_Å": {"its Mo to the face's Mo": 2.65, "its O to the face's Mo": 2.0, "its C to the face's Mo": 2.25}, "its_most_stretched_bond": "Mo–O, by 22%", "bader_charge_of_the_bound_molecule_e": -2.66, "binding_energy_eV": {"r²SCAN+rVV10": -6.31, "rev-vdW-DF2": -5.73, "optB88-vdW": -5.69, "spread": "0.62 eV (10%)"}, "vibrations": "calculated", "desorption": {"log10_prefactor_per_second_at_250_C": 22.5, "log10_rate_constant_per_second": {"r²SCAN+rVV10": [-52.9, -38.5, -28.7], "rev-vdW-DF2": [-46.1, -32.9, -24.1], "optB88-vdW": [-45.5, -32.5, -23.7], "spread": [7.4, 6.0, 5.0]}}}, "fastest_reaction_by_r²SCAN+rVV10_at_250_C": {"equation": "MoO₂(acac)₂ → C₁₀H₁₃MoO₆* + H*, by C–H scission", "doubts": ["Some of these results are doubtful; see the notes after them."], "sort": "scission of one of its C–H bonds", "lengths_at_its_top_Å": {"C–H, parting": 1.47}, "bader_charge_of_the_gas's_atoms_at_its_end_e": -3.12, "barrier_eV": "Its top lies below the bound state that is given.", "reaction_energy_eV": {"r²SCAN+rVV10": -7.45, "rev-vdW-DF2": -6.67, "optB88-vdW": -6.62, "spread": "0.83 eV (11%)"}, "vibrations": "calculated", "notes_on_the_results": {"doubts": ["Its reaction energy is that of a lower form of the product, to which no way was calculated."]}}, "log10_rate_of_the_fastest_reaction_per_site_per_second": {"r²SCAN+rVV10": [4.2, 4.1, 4.1], "rev-vdW-DF2": [4.2, 4.1, 4.1], "optB88-vdW": [4.2, 4.1, 4.1], "spread": [0.0, 0.0, 0.0]}, "other_reactions": [{"equation": "MoO₂(acac)₂ → MoO(acac)₂* + O*", "doubts": ["Some of these results are doubtful; see the notes after them."], "r²SCAN+rVV10": {"reaction_energy_eV": -7.48}, "notes_on_the_results": {"doubts": ["Another proposed path, which might be lower, came to nothing in DFT.", "Its top has no imaginary vibration among the atoms that were moved, so it's very flat, or needs more of the face to move.", "One of its bonds parts where no saddle was located, so its saddle is that of another stage.", "In its product's settled form a further bond (Mo–O) is 33% longer than in the gas, and so has all but parted.", "Its reaction energy is that of a lower form of the product, to which no way was calculated."]}}], "notes_on_the_results": {"doubts": ["The bound molecule has a bond far longer than in the gas (Mo–O, by 22%), so it's only loosely called whole.", "One of its paths starts from a minimum at about -6.7 eV in r²SCAN+rVV10, which lies below the bound molecule but wasn't counted as whole. A molecule that settles there is held more firmly, and may face higher barriers, than is given."]}}, "Al₂O₃": {"cell": "2.22 nm², 222 atoms before the gas, 1×1 k-points and 540 eV", "doubts": ["Some of these results are doubtful; see the notes after them."], "whole_molecule": {"held_by": "1 bond between its O and the face's Al and 1 hydrogen bond between its O and the face's H", "shortest_distances_Å": {"its O to the face's Al": 1.89, "its O to the face's H": 2.28}, "its_most_stretched_bond": "Mo–O, by 3%", "bader_charge_of_the_bound_molecule_e": -0.01, "binding_energy_eV": {"r²SCAN+rVV10": -2.11, "rev-vdW-DF2": -1.88, "optB88-vdW": -2.26, "HSE06-D3(BJ)": -2.2, "ωB97M-V": -2.09, "spread": "0.38 eV (18%)"}, "vibrations": "calculated", "desorption": {"log10_prefactor_per_second_at_250_C": 20.7, "log10_rate_constant_per_second": {"r²SCAN+rVV10": [-3.1, 1.5, 4.6], "rev-vdW-DF2": [-0.3, 3.7, 6.4], "optB88-vdW": [-4.9, 0.0, 3.3], "HSE06-D3(BJ)": [-4.1, 0.6, 3.8], "ωB97M-V": [-2.9, 1.6, 4.7], "spread": [4.6, 3.7, 3.1]}}}, "fastest_reaction_by_r²SCAN+rVV10_at_250_C": {"equation": "O–H* + MoO₂(acac)₂ → O–MoO₂(acac)* + Hacac", "doubts": ["Its top is the highest structure on the lowest way through all that DFT's search calculated, and may be no true saddle.", "Some of these results are doubtful; see the notes after them."], "sort": "exchange of its acac with the face's O–H", "lengths_at_its_top_Å": {"O–H, parting": 0.98, "H–O, forming": 1.65, "Mo–O, forming": 2.08}, "barrier_eV": {"r²SCAN+rVV10": 1.22, "rev-vdW-DF2": 1.16, "optB88-vdW": 1.23, "HSE06-D3(BJ)": 1.25, "ωB97M-V": 1.31, "spread": "0.15 eV (12%)"}, "the_same_with_the_product_settled_to_a_lower_form_which_the_rates_do_not_use_eV": {"r²SCAN+rVV10": -0.96, "rev-vdW-DF2": -0.89, "optB88-vdW": -1.06, "HSE06-D3(BJ)": -1.16, "ωB97M-V": -0.93, "spread": "0.27 eV (28%)"}, "vibrations": "calculated", "log10_prefactor_per_second_at_250_C": 12.7, "notes_on_the_results": {"doubts": ["An approximate top stands in for its transition state, so its rate is rough."]}}, "log10_rate_of_the_fastest_reaction_per_site_per_second": {"r²SCAN+rVV10": [-1.5, 1.2, 2.5], "rev-vdW-DF2": [-0.8, 1.7, 1.2], "optB88-vdW": [-1.6, 1.1, 2.9], "HSE06-D3(BJ)": [-1.7, 1.0, 2.7], "ωB97M-V": [-2.6, 0.4, 1.6], "spread": [1.8, 1.3, 1.7]}, "other_reactions": [{"equation": "O–H* + MoO₂(acac)₂ → O–MoO(OH)(acac)₂*", "doubts": ["Some of these results are doubtful; see the notes after them."], "r²SCAN+rVV10": {"reaction_energy_eV": -1.29}, "notes_on_the_results": {"doubts": ["Its top is a constrained structure, and no saddle.", "At 250 °C its product mostly falls back."]}}, {"equation": "MoO₂(acac)₂ → MoO₂(acac)* + acac* (one of its paths)", "doubts": ["Some of these results are doubtful; see the notes after them."], "r²SCAN+rVV10": {"reaction_energy_eV": -0.62}, "notes_on_the_results": {"doubts": ["It rises to its products, with no saddle.", "At 250 °C its product mostly falls back.", "Another proposed path, which might be lower, came to nothing in DFT."]}}, {"equation": "MoO₂(acac)₂ → MoO₂(acac)* + acac* (one of its paths)", "r²SCAN+rVV10": {"reaction_energy_eV": -1.23}, "notes_on_the_results": {"doubts": ["No path was found."]}}], "notes_on_the_results": {"doubts": ["One of the face's protons moved to, or well towards, another atom under the bound molecule. The binding includes that, and no barrier to it was searched for.", "D3's coefficients for Mo switch near these structures, by a step of about 0.12 eV for each such atom, so HSE06-D3(BJ)'s values are less sure."]}}}, "inhibitor_on_the_clean_surfaces": {"Mo(110)": {"cell": "1.12 nm², 64 atoms before the gas, 3×3 k-points and 540 eV", "doubts": ["Some of these results are doubtful; see the notes after them."], "whole_molecule": {"held_by": "1 bond between its C and the face's Mo and 4 bonds between its O and the face's Mo", "shortest_distances_Å": {"its C to the face's Mo": 2.16, "its O to the face's Mo": 2.13}, "its_most_stretched_bond": "C–O, by 20%", "bader_charge_of_the_bound_molecule_e": -1.01, "binding_energy_eV": {"r²SCAN+rVV10": -1.94, "rev-vdW-DF2": -1.69, "optB88-vdW": -1.72, "spread": "0.25 eV (13%)"}, "vibrations": "calculated", "desorption": {"log10_prefactor_per_second_at_250_C": 18.7, "log10_rate_constant_per_second": {"r²SCAN+rVV10": [-4.0, 0.3, 3.3], "rev-vdW-DF2": [-1.0, 2.8], "optB88-vdW": [-1.4, 2.5, 5.1]}}}, "fastest_reaction_by_r²SCAN+rVV10_at_250_C": {"equation": "AcOH → C₂H₃O* + O* + H*, in which further bonds part too", "sort": "scission of its O–H bond", "lengths_at_its_top_Å": {"O–H, parting": 1.26}, "bader_charge_of_the_gas's_atoms_at_its_end_e": -2.68, "barrier_eV": {"r²SCAN+rVV10": 0.53, "rev-vdW-DF2": 0.48, "optB88-vdW": 0.53, "spread": "0.05 eV (9%)"}, "top_eV": {"r²SCAN+rVV10": -1.41, "rev-vdW-DF2": -1.21, "optB88-vdW": -1.19, "spread": "0.22 eV (16%)"}, "reaction_energy_eV": {"r²SCAN+rVV10": -4.46, "rev-vdW-DF2": -4.04, "optB88-vdW": -4.04, "spread": "0.42 eV (9%)"}, "vibrations": "calculated", "log10_prefactor_per_second_at_250_C": 13.1, "notes_on_the_results": {"doubts": ["Bonds other than its own changed too, and the energies include that."]}}, "other_reactions": [{"equation": "AcOH → C₂H₃O₂* + H*, by C–H scission", "doubts": ["Some of these results are doubtful; see the notes after them."], "r²SCAN+rVV10": {"reaction_energy_eV": -2.2}, "notes_on_the_results": {"doubts": ["Its reaction energy is that of a lower form of the product, to which no way was calculated."]}}], "notes_on_the_results": {"doubts": ["The bound molecule has a bond far longer than in the gas (C–O, by 20%), so it's only loosely called whole."]}}, "Al₂O₃": {"cell": "1.11 nm², 111 atoms before the gas, 1×1 k-points and 540 eV", "doubts": ["Some of these results are doubtful; see the notes after them."], "whole_molecule": {"held_by": "1 bond between its O and the face's Al and 1 hydrogen bond between its H and the face's O", "shortest_distances_Å": {"its O to the face's Al": 1.88, "its H to the face's O": 1.4}, "its_most_stretched_bond": "O–H, by 12%", "bader_charge_of_the_bound_molecule_e": -0.08, "binding_energy_eV": {"r²SCAN+rVV10": -1.5, "rev-vdW-DF2": -1.32, "optB88-vdW": -1.42, "HSE06-D3(BJ)": -1.42, "ωB97M-V": -1.42, "spread": "0.18 eV (12%)"}, "vibrations": "calculated", "desorption": {"log10_prefactor_per_second_at_250_C": 18.4, "log10_rate_constant_per_second": {"r²SCAN+rVV10": [1.2, 4.5, 6.7], "rev-vdW-DF2": [3.3, 6.2, 8.1], "optB88-vdW": [2.2, 7.4], "HSE06-D3(BJ)": [2.2, 7.4], "ωB97M-V": [2.2, 7.4]}}}, "fastest_reaction_by_r²SCAN+rVV10_at_250_C": {"equation": "OH* + AcOH → OAc* + H₂O", "sort": "condensation of its O–H with the face's O–H group", "lengths_at_its_top_Å": {"O–H, parting": 1.03, "H–O, forming": 1.53, "Al–O, forming": 2.64}, "barrier_eV": {"r²SCAN+rVV10": 0.6, "rev-vdW-DF2": 0.53, "optB88-vdW": 0.53, "HSE06-D3(BJ)": 0.55, "ωB97M-V": 0.56, "spread": "0.07 eV (12%)"}, "top_eV": {"r²SCAN+rVV10": -0.9, "rev-vdW-DF2": -0.79, "optB88-vdW": -0.89, "HSE06-D3(BJ)": -0.87, "ωB97M-V": -0.85, "spread": "0.11 eV (12%)"}, "reaction_energy_with_the_by_product_in_the_gas_eV": {"r²SCAN+rVV10": -0.63, "rev-vdW-DF2": -0.54, "optB88-vdW": -0.62, "HSE06-D3(BJ)": -0.71, "ωB97M-V": -0.67, "spread": "0.17 eV (27%)"}, "the_same_with_the_product_settled_to_a_lower_form_which_the_rates_do_not_use_eV": {"r²SCAN+rVV10": -0.81, "rev-vdW-DF2": -0.67, "optB88-vdW": -0.75, "HSE06-D3(BJ)": -0.77, "ωB97M-V": -0.9, "spread": "0.23 eV (28%)"}, "desorption_barrier_of_the_by_product_eV": {"r²SCAN+rVV10": 0.39, "rev-vdW-DF2": 0.35, "optB88-vdW": 0.35, "HSE06-D3(BJ)": 0.23, "ωB97M-V": 0.24, "spread": "0.16 eV (41%)"}, "vibrations": "calculated and estimated", "log10_prefactor_per_second_at_250_C": 13.4}, "other_reactions": [{"equation": "AcOH → OAc* + H*, by O–H scission", "doubts": ["Some of these results are doubtful; see the notes after them."], "r²SCAN+rVV10": {"reaction_energy_eV": -1.46}, "notes_on_the_results": {"doubts": ["At 250 °C its product mostly falls back.", "Its top is a saddle that a separate search of ours found, and wasn't converged again here.", "Its reaction energy is that of a lower form of the product, to which no way was calculated."]}}], "notes_on_the_results": {"doubts": ["One of the face's protons moved to, or well towards, another atom under the bound molecule. The binding includes that, and no barrier to it was searched for."]}}}, "inhibitor_layers": {"Mo(110)": {"form": "a layer of C₂H₃O and O from AcOH, held by C–Mo and O–Mo bonds (AcOH → C₂H₃O* + O* + ½ H₂)", "doubts": ["Some of these results are doubtful; see the notes after them."], "molecules_in_the_cell": 6, "molecules_per_nm2": 3.9, "height_Å": 3.7, "bonds_to_the_face_of_its_largest_fragment": {"C–Mo": {"for_each_molecule": 2.8, "mean_Å": 2.27}, "O–Mo": {"for_each_molecule": 2.7, "mean_Å": 2.21}}, "share_of_the_face_hidden_from_above": 0.85, "widest_opening_from_above_Å": 1.7, "widest_opening_with_one_missing_Å": 2.7, "energy_of_adding_the_first_eV": {"r²SCAN+rVV10": -3.98, "rev-vdW-DF2": -3.7, "optB88-vdW": -3.73, "spread": "0.28 eV (7%)"}, "loss_by_heat": {"equation": "C₂H₃O* → CH₃* + CO*", "doubts": ["An acid's layer on a metal may also decompose by C–O or C–H scission, which wasn't searched, and so may go far sooner than this.", "Some of these results are doubtful; see the notes after them."], "vibrations": "calculated and estimated", "notes_on_the_results": {"doubts": ["By r²SCAN+rVV10 at 250 °C its product mostly falls back, so its rate of crossing is an upper limit on its decomposing by this path.", "In C₂H₃O* → CH₃* + CO* nothing was followed to the gas. Its products lie where the path ended, which may be far above their lowest places. So the molecule may decompose nearly as fast as it crosses that top."]}}, "loss_by_H₂": {"equation": "C₂H₃O* + H₂ → C₂H₄O + H*", "doubts": ["Some of these results are doubtful; see the notes after them."], "note": "In r²SCAN+rVV10 its top is crossed far faster than this, and the rate is set by the escape of what leaves.", "vibrations": "calculated", "notes_on_the_results": {"doubts": ["The layer is crowded, in that its weakest molecule gains 1.1 eV less than a lone one in r²SCAN+rVV10. Any one molecule's loss can relieve that, so a fast loss may only thin the layer."]}}, "notes_on_the_results": {"doubts": ["A lone molecule's first product reacted further as DFT relaxed it, and the layer is of what it became. In a crowded layer that might not happen."]}}, "Al₂O₃": {"form": "a layer of C₂H₃O₂ from AcOH, held by O–Al bonds, in place of some of the face's OH (AcOH + OH* → C₂H₃O₂* + H₂O)", "height_Å": 2.7, "bonds_to_the_face": {"O–Al": {"for_each_molecule": 1.7, "mean_Å": 1.9}}, "hydrogen_bonds": {"the face's O–H to its O": {"for_each_molecule": 0.3, "mean_Å": 1.66}}, "share_of_the_face_hidden_from_above": 0.86, "widest_opening_from_above_Å": 1.9, "widest_opening_with_one_missing_Å": 3.0, "face's_protons_left_in_the_cell": {"O–H": 2}, "energy_of_adding_the_first_eV": {"r²SCAN+rVV10": -0.81, "rev-vdW-DF2": -0.65, "optB88-vdW": -0.74, "HSE06-D3(BJ)": -0.77, "ωB97M-V": -0.88, "spread": "0.23 eV (28%)"}, "loss_by_heat": {"equation": "C₂H₃O₂* + H* → AcOH", "doubts": ["Some of these results are doubtful; see the notes after them."], "reaction_energy_with_the_by_product_in_the_gas_eV": {"r²SCAN+rVV10": 1.82, "rev-vdW-DF2": 1.57, "optB88-vdW": 1.78, "HSE06-D3(BJ)": 1.63, "ωB97M-V": 1.86, "spread": "0.29 eV (16%)"}, "vibrations": "calculated and estimated", "notes_on_the_results": {"doubts": ["Its top has no imaginary vibration among the atoms that were moved, so it's very flat, or needs more of the face to move.", "Bonds other than its own changed too, and the energies include that.", "The step C₂H₃O₂* + H* → AcOH uses up a cell's 2 remaining acidic H, so by itself it can take at most 2 of its 6 molecules, and only thins the layer.", "The layer is crowded, in that its weakest molecule gains 1.1 eV less than a lone one in r²SCAN+rVV10. Any one molecule's loss can relieve that, so a fast loss may only thin the layer."]}}, "loss_by_H₂": {"equation": "C₂H₃O₂* + H₂ → AcOH + H*", "doubts": ["Some of these results are doubtful; see the notes after them."], "vibrations": "calculated", "notes_on_the_results": {"doubts": ["The layer is crowded, in that its weakest molecule gains 1.1 eV less than a lone one in r²SCAN+rVV10. Any one molecule's loss can relieve that, so a fast loss may only thin the layer."]}}, "notes_on_the_results": {"doubts": ["At 200 °C, with the inhibitor at 100 Pa and what it gives off at 0.1 Pa, this layer's free energy is up to 0.5 eV a cell above that of a layer of 4 molecules, by r²SCAN+rVV10 and a lone molecule's thermal terms. So it would fill only with more of the inhibitor, or less of that gas."]}}}, "precursor_on_a_full_layer": {"Mo(110)": {"note": "These take the layer as given, though r²SCAN+rVV10 doesn't show it to stay at 250 or 350 °C.", "cell": "1.54 nm², with 130 atoms in the slab and its layer, 2×2 k-points and a cutoff of 540 eV", "whole_molecule": {"held_by": "bonding of its O to the face's Mo and bonding of its Mo to the face's Mo", "shortest_distances_Å": {"its O to the face's Mo": 2.03}, "height_of_its_Mo_above_the_undisturbed_layer's_highest_heavy_atom_Å": -0.1, "bader_charge_of_the_bound_molecule_e": -1.53, "binding_energy_eV": {"r²SCAN+rVV10": -3.22, "rev-vdW-DF2": -2.3, "optB88-vdW": -2.74, "spread": "0.92 eV (29%)"}, "vibrations": "estimated", "desorption": {"log10_prefactor_per_second_at_250_C": 21.0, "log10_rate_constant_per_second": {"r²SCAN+rVV10": [-16.8, -9.6, -4.7], "rev-vdW-DF2": [-5.9, -0.7, 2.7], "optB88-vdW": [-11.2, -5.0, -0.8], "spread": [10.9, 8.9, 7.4]}}}, "fastest_reaction_by_r²SCAN+rVV10_at_250_C": {"equation": "MoO₂(acac)₂ → MoO(acac)₂* + O*", "doubts": ["Some of these results are doubtful; see the notes after them."], "sort": "scission of its Mo–O bond", "lengths_at_its_top_Å": {"Mo–O, parting": 2.65}, "barrier_eV": {"r²SCAN+rVV10": 0.54, "rev-vdW-DF2": 0.5, "optB88-vdW": 0.46, "spread": "0.08 eV (15%)"}, "top_eV": {"r²SCAN+rVV10": -2.68, "rev-vdW-DF2": -1.8, "optB88-vdW": -2.29, "spread": "0.88 eV (33%)"}, "vibrations": "estimated", "log10_prefactor_per_second_at_250_C": 11.4, "notes_on_the_results": {"doubts": ["By r²SCAN+rVV10 at 250 °C its product mostly falls back, so its rate rests on the assumed further step, and would be higher if that is quicker.", "Other bonds changed too, or an inhibitor was pushed up, and the energies include that."]}}, "log10_rate_of_the_fastest_reaction_per_site_per_second": {"r²SCAN+rVV10": [1.3, 0.9, 0.5], "rev-vdW-DF2": [2.5, 1.9, 1.4], "optB88-vdW": [3.0, 2.2, 1.7], "spread": [1.7, 1.3, 1.2]}, "other_reactions": [{"equation": "MoO₂(acac)₂ → C₁₀H₁₃MoO₆* + H*, by C–H scission"}, {"equation": "[O]* + MoO₂(acac)₂ → acac* + [O]MoO₂(acac), where the inhibitor's group is in square brackets", "doubts": ["What leaves is a radical, with one unpaired electron."], "r²SCAN+rVV10": {"reaction_energy_with_the_by_product_in_the_gas_eV": 2.74}, "notes_on_the_results": {"doubts": ["It rises to its products, with no saddle.", "In the learned potential its products didn't keep the equation's bonds while they lay together on the surface, so only their energy apart is given."]}}]}, "Al₂O₃": {"cell": "1.11 nm², with 141 atoms in the slab and its layer, 1×1 k-points and a cutoff of 540 eV", "doubts": ["Some of these results are doubtful; see the notes after them."], "not_searched": ["The clean face's reaction MoO₂(acac)₂ → MoO₂(acac)* + acac* wasn't searched here.", "The clean face's reaction O–H* + MoO₂(acac)₂ → O–MoO(OH)(acac)₂* wasn't searched here."], "whole_molecule": {"held_by": "no bond or hydrogen bond, going by distances", "shortest_distances_Å": {"its H to an inhibitor's O": 2.21}, "height_of_its_Mo_above_the_undisturbed_layer's_highest_heavy_atom_Å": 1.8, "bader_charge_of_the_bound_molecule_e": -0.01, "binding_energy_eV": {"r²SCAN+rVV10": -0.99, "rev-vdW-DF2": -0.79, "optB88-vdW": -1.19, "HSE06-D3(BJ)": -0.99, "ωB97M-V": -1.08, "spread": "0.40 eV (40%)"}, "vibrations": "estimated", "desorption": {"log10_prefactor_per_second_at_250_C": 18.6, "log10_rate_constant_per_second": {"r²SCAN+rVV10": [8.1, 10.1, 11.4], "rev-vdW-DF2": [10.5, 12.0, 13.1], "optB88-vdW": [5.7, 8.2, 9.8], "HSE06-D3(BJ)": [8.1, 10.1, 11.4], "ωB97M-V": [7.0, 9.2, 10.7], "spread": [4.8, 3.8, 3.3]}}}, "fastest_reaction_by_r²SCAN+rVV10_at_250_C": {"equation": "O–H* + MoO₂(acac)₂ → O–MoO₂(acac)* + Hacac", "doubts": ["Some of these results are doubtful; see the notes after them."], "sort": "exchange of its acac with the face's O–H", "lengths_at_its_top_Å": {"O–H, parting": 0.98, "H–O, forming": 1.65, "Mo–O, forming": 2.14}, "barrier_eV": {"r²SCAN+rVV10": 2.72, "rev-vdW-DF2": 2.74, "optB88-vdW": 2.62, "HSE06-D3(BJ)": 2.77, "ωB97M-V": 2.73, "spread": "0.15 eV (6%)"}, "top_eV": {"r²SCAN+rVV10": 1.73, "rev-vdW-DF2": 1.95, "optB88-vdW": 1.43, "HSE06-D3(BJ)": 1.78, "ωB97M-V": 1.65, "spread": "0.52 eV (30%)"}, "reaction_energy_with_the_by_product_in_the_gas_eV": {"r²SCAN+rVV10": 0.47, "rev-vdW-DF2": 0.64, "optB88-vdW": 0.4, "HSE06-D3(BJ)": 0.5, "ωB97M-V": 0.49, "spread": "0.24 eV (51%)"}, "desorption_barrier_of_the_by_product_eV": "The products lie under 0.1 eV higher apart than where the path ended, which may be a strained state.", "vibrations": "estimated", "log10_prefactor_per_second_at_250_C": 10.8, "notes_on_the_results": {"doubts": ["The search met a form of the layer that lies 0.28 eV below the one that it was given, and its energies count from that.", "The search moved inhibitors by up to 2.6 Å across the face, and the energies include that. No barrier to those moves was calculated, so the layer may block more than this shows.", "Other bonds changed too, or an inhibitor was pushed up, and the energies include that."]}}, "log10_rate_of_the_fastest_reaction_per_site_per_second": {"r²SCAN+rVV10": [-25.2, -21.1, -18.3], "rev-vdW-DF2": [-27.8, -23.2, -20.1], "optB88-vdW": [-21.6, -18.2, -15.9], "HSE06-D3(BJ)": [-25.8, -21.6, -18.7], "ωB97M-V": [-24.2, -20.3, -17.7], "spread": [6.2, 5.0, 4.2]}, "notes_on_the_results": {"doubts": ["The bound precursor comes within 2.5 Å of its periodic image, so its energy includes that contact.", "The search met a form of the layer that lies 0.28 eV below the one that it was given, and its energies count from that.", "D3's coefficients for Mo switch near these structures, by a step of about 0.13 eV for each such atom, so HSE06-D3(BJ)'s values are less sure."]}}}, "precursor_on_a_layer_with_one_molecule_missing": {"Mo(110)": {"note": "These take the layer as given, though r²SCAN+rVV10 doesn't show it to stay at 250 or 350 °C.", "cell": "1.54 nm², with 123 atoms in the slab and its layer, 2×2 k-points and a cutoff of 540 eV", "not_searched": ["No further reaction was searched, since in the learned potential the precursor reacts freely with the face itself."], "whole_molecule": {"held_by": "bonding of its O to the face's Mo, bonding of its Mo to the face's Mo and bonding of its Mo to an inhibitor's O", "shortest_distances_Å": {"its O to the face's Mo": 2.05}, "height_of_its_Mo_above_the_undisturbed_layer's_highest_heavy_atom_Å": -0.3, "bader_charge_of_the_bound_molecule_e": -1.1, "binding_energy_eV": {"r²SCAN+rVV10": -3.76, "rev-vdW-DF2": -2.89, "optB88-vdW": -3.2, "spread": "0.87 eV (23%)"}, "vibrations": "estimated", "desorption": {"log10_prefactor_per_second_at_250_C": 21.4, "log10_rate_constant_per_second": {"r²SCAN+rVV10": [-22.9, -14.4, -8.7], "rev-vdW-DF2": [-12.5, -6.0, -1.6], "optB88-vdW": [-16.3, -9.1, -4.2], "spread": [10.4, 8.4, 7.1]}}}, "fastest_reaction_by_r²SCAN+rVV10_at_250_C": {"equation": "MoO₂(acac)₂ → C₁₀H₁₃MoO₆* + H*, by C–H scission", "doubts": ["Its product was made from a whole precursor that had reached the metal, by moving one H atom, and no path to that form was searched.", "Some of these results are doubtful; see the notes after them."], "sort": "scission of one of its C–H bonds", "lengths_at_its_top_Å": {"C–H, parting": 1.72}, "barrier_eV": {"r²SCAN+rVV10": 1.17, "rev-vdW-DF2": 1.08, "optB88-vdW": 1.07, "spread": "0.10 eV (9%)"}, "top_eV": {"r²SCAN+rVV10": -2.59, "rev-vdW-DF2": -1.8, "optB88-vdW": -2.13, "spread": "0.79 eV (31%)"}, "vibrations": "estimated", "log10_prefactor_per_second_at_250_C": 12.1, "notes_on_the_results": {"doubts": ["By r²SCAN+rVV10 at 250 °C its H could return within a second, so its rate holds only if that H is carried off."]}}, "log10_rate_of_the_fastest_reaction_per_site_per_second": {"r²SCAN+rVV10": [-0.4, 2.0, 3.5], "rev-vdW-DF2": [0.6, 2.8, 3.9], "optB88-vdW": [0.7, 2.9, 3.9], "spread": [1.1, 0.9, 0.4]}}, "Al₂O₃": {"cell": "1.11 nm², with 136 atoms in the slab and its layer, 1×1 k-points and a cutoff of 540 eV", "doubts": ["Some of these results are doubtful; see the notes after them."], "not_searched": ["The clean face's reaction MoO₂(acac)₂ → MoO₂(acac)* + acac* wasn't searched here.", "The clean face's reaction O–H* + MoO₂(acac)₂ → O–MoO(OH)(acac)₂* wasn't searched here."], "whole_molecule": {"held_by": "no bond or hydrogen bond, going by distances", "shortest_distances_Å": {"its O to the face's Al": 2.73}, "height_of_its_Mo_above_the_undisturbed_layer's_highest_heavy_atom_Å": -1.6, "bader_charge_of_the_bound_molecule_e": -0.01, "binding_energy_eV": {"r²SCAN+rVV10": -1.2, "rev-vdW-DF2": -0.88, "optB88-vdW": -1.45, "HSE06-D3(BJ)": -1.21, "ωB97M-V": -1.36, "spread": "0.57 eV (47%)"}, "vibrations": "estimated", "desorption": {"log10_prefactor_per_second_at_250_C": 18.6, "log10_rate_constant_per_second": {"r²SCAN+rVV10": [5.6, 8.1, 9.8], "rev-vdW-DF2": [9.4, 11.2, 12.4], "optB88-vdW": [2.6, 5.7, 7.7], "HSE06-D3(BJ)": [8.0, 9.7], "ωB97M-V": [3.6, 6.5, 8.4]}}}, "fastest_reaction_by_r²SCAN+rVV10_at_250_C": {"equation": "O–H* + MoO₂(acac)₂ → O–MoO₂(acac)* + Hacac", "doubts": ["Some of these results are doubtful; see the notes after them."], "sort": "exchange of its acac with the face's O–H", "lengths_at_its_top_Å": {"O–H, parting": 1.49, "H–O, forming": 1.05, "Mo–O, forming": 2.42}, "barrier_eV": {"r²SCAN+rVV10": 2.51, "rev-vdW-DF2": 2.48, "optB88-vdW": 2.44, "HSE06-D3(BJ)": 2.56, "ωB97M-V": 2.46, "spread": "0.12 eV (5%)"}, "top_eV": {"r²SCAN+rVV10": 1.31, "rev-vdW-DF2": 1.6, "optB88-vdW": 0.99, "HSE06-D3(BJ)": 1.35, "ωB97M-V": 1.09, "spread": "0.61 eV (47%)"}, "reaction_energy_with_the_by_product_in_the_gas_eV": {"r²SCAN+rVV10": -0.07, "rev-vdW-DF2": 0.11, "optB88-vdW": -0.2, "HSE06-D3(BJ)": -0.17, "ωB97M-V": -0.21, "spread": "0.32 eV"}, "desorption_barrier_of_the_by_product_eV": "The products lie under 0.1 eV higher apart than where the path ended, which may be a strained state.", "vibrations": "estimated", "log10_prefactor_per_second_at_250_C": 8.9, "notes_on_the_results": {"doubts": ["The search met a form of the layer that lies 0.39 eV below the one that it was given, and its energies count from that.", "The search moved inhibitors by up to 4.4 Å across the face, and the energies include that. No barrier to those moves was calculated, so the layer may block more than this shows.", "Other bonds changed too, or an inhibitor was pushed up, and the energies include that."]}}, "log10_rate_of_the_fastest_reaction_per_site_per_second": {"r²SCAN+rVV10": [-22.2, -19.1, -16.9], "rev-vdW-DF2": [-25.7, -21.9, -19.3], "optB88-vdW": [-20.0, -16.0, -14.4], "HSE06-D3(BJ)": [-22.8, -19.5, -17.3], "ωB97M-V": [-20.3, -17.0, -15.2], "spread": [5.7, 5.9, 4.9]}, "notes_on_the_results": {"doubts": ["The search met a form of the layer that lies 0.39 eV below the one that it was given, and its energies count from that.", "D3's coefficients for Mo switch near these structures, by a step of about 0.15 eV for each such atom, so HSE06-D3(BJ)'s values are less sure."]}}}, "run_times": {"about": "Measured hours of all the calculations that this pair draws on, most of which other records share. A card is a GPU.", "programs": ["dft", "dft", "PET-MAD-S 1.6.0", "dft-python", "simple-dftd3 1.7"], "r²SCAN+rVV10": {"core_hours": 2737.17}, "rev-vdW-DF2": {"core_hours": 252.97}, "optB88-vdW": {"core_hours": 231.99}, "HSE06-D3(BJ)": {"core_hours": 90.84, "card_hours": 0.13}, "ωB97M-V": {"core_hours": 442.96, "card_hours": 0.25}, "searches, and other runs": {"core_hours": 1455.31, "card_hours": 0.56}}}